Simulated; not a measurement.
{"formula": "Ru2Sb3P", "space_group": "Pm", "property": "band gap under pressure", "method": {"name": "r²SCAN, from cells of slightly less and more volume with the shape and atoms relaxed, at 0 K", "program": "dft", "known_error": "In our tests of r²SCAN on nine mostly stiff crystals without moments, the gap's dE/d ln V was on average 1.0 eV from the measured one and its dE/dP 7 meV per GPa, though a soft crystal's error per GPa can be many times that."}, "notes": ["The slopes leave out spin–orbit coupling, which can change them."], "caution": "The crystal's structure or ground state is in some doubt; see the notes after the results.", "values": {"gap_slope_with_pressure_meV_per_GPa": null, "gap_slope_with_log_volume_eV": null, "least_direct_gap_slope_with_log_volume_eV": null, "hydrostatic_bulk_modulus_GPa": 134}, "structure": {"cell": {"a": 5.785, "b": 3.141, "c": 6.535, "beta": 92.05}, "sites": [["Ru", "1a", 0, 0, 0], ["Ru", "1b", 0.4575, 0.5, 0.4652], ["Sb", "1a", 0.1529, 0, 0.6305], ["Sb", "1a", 0.7867, 0, 0.3438], ["Sb", "1b", 0.6365, 0.5, 0.8585], ["P", "1b", 0.2821, 0.5, 0.1288]], "relaxed_in": "r²SCAN", "starting_structure": "a calculated one from the Open Quantum Materials Database"}, "ground_state": {"method": "r²SCAN", "program": "dft", "energy_above_hull_meV_per_atom": 88, "band_gap_eV": 0.05, "band_gap_with_spin_orbit_eV": 0.05, "magnetic_order": "none"}, "notes_on_the_results": {"notes": ["With 1% less and more volume (steps of 0.01 in ln V), and the shape and atoms relaxed, the pressure changes by +1.38 and −1.31 GPa, which is a bulk modulus of 134 GPa. Each 1% of volume changes a by 0.26%, b by 0.44% and c by 0.30%, and the angles too.", "The r²SCAN gap falls under 0.05 eV, which counts as none, when squeezed, so no slope is given. From the squeezed cell to the stretched one, the conduction bands begin 0.047, 0.051 and 0.054 eV above the top of the valence bands.", "The remaining notes are on the crystal's structure and ground state.", "In r²SCAN, a gap as narrow as this crystal's is often half the real one, or less."]}, "run_times": {"this_property": ["r²SCAN relaxation in a fixed cell, 7 runs (6 atoms, 320 k-points): from 8 s (1 step) to 23 s (5 steps) on 16 vCPUs (AMD EPYC), summing to 1.9 min.", "r²SCAN single point with band energies, 3 runs (6 atoms, 192 k-points): from 8 s (bands at 297 k-points) to 10 s (bands at 298 k-points) on 16 vCPUs (AMD EPYC), summing to 27 s.", "Together these used 38 vCPU-minutes."]}}